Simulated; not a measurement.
{"material": "amorphous HfO₂", "defect": "Ru in place of Hf", "method": "These results are calculated by density functional theory, in the hybrid HSE06 unless a key names another functional. The film is modelled by 6 periodic cells, with no surface, which were chosen from 12 for a low energy and a wide gap. First the learned potential PET-MAD-S 1.6 quenched them from the melt at about 70 K/ps, with springs to keep hot anions from pairing. r²SCAN then aged each by keeping whichever of over 100 local disturbances lowered it, and r²SCAN+rVV10 relaxed it to zero stress. Plain r²SCAN then relaxed its atoms once more. Each site is a random Hf atom of a cell. The film only relaxes about the defect, and isn't melted or annealed with it, so an impurity that was there during growth may be bonded otherwise. Our plane-wave PAW DFT code relaxed each charge at fixed volume and spin, first in r²SCAN (500 eV) from distorted starts and from the neighbouring charges' structures, and then in HSE06 (450 eV) from the best of those, at Γ. Spin–orbit coupling and zero-point motion are left out. Charged cells have Kumagai and Oba's correction, and vertical levels that of Gake et al., both in our own code, with the film's dielectric constants from perturbation theory in r²SCAN, at Γ in one to three of its cells.", "known_error": "In our tests, mostly on vacancies, H and main-group guests in oxides and nitrides, a site's thermodynamic level in HSE06 moved by 0.05 eV in VASP at the same structures (root mean square), by 0.2 in a cell four times as large, and by 0.2 with 60% more starts, which moved a mean of six sites by 0.1. Most hardly moved, and a few by 1 eV or more. Those starts moved HSE06's vertical levels by 0.4 eV, and formation energies in both HSE06 and r²SCAN by 0.2, apart from two sites in Si₃N₄. Where we compared them, HSE06's gaps of such cells lay from about 1.5 eV under measured ones (SiO₂ and AlN) to about 1 over (Nb₂O₅), so whether a level near an edge is in a real film's gap isn't settled.", "check_against_measurements": "In HSE06, eleven vertical levels in amorphous oxides were 0.9 eV from measured absorption, photoemission and detrapping energies (root mean square), which misses our bar of 0.6, though an absorption also has the attraction that these leave out. The error in a change was 1.2 eV, against 2.1 for predicting none. HSE06's thermodynamic levels in two silicate glasses failed against redox potentials in melts: under 80% of pairs were in order, and changes were worse than predicting none. A melt compensates each charge and these cells don't, and the errors follow the defect's charge, by about 1 eV for each unit.", "definitions": "A level is the Fermi level at which two relaxed charges are equal in energy, whatever barrier lies between them. A vertical level keeps the atoms of its first charge, and has no attraction between electron and hole. Each method's edges are its own highest filled and lowest empty levels of the same cell with nothing added. They can be tail states, and they and the film's own traps can lie on the miscoordinated atoms that a fast quench leaves. U is the level at which a charge gains an electron less that at which it loses one. It is given only at sites where every carrier is on or beside the defect, and the spin on the Ru changes in both steps with no bond between anions made or broken, so its mean needn't be the difference of the mean levels. A carrier counts as spread if under about half of it lies in a sphere of 15 atoms' volume. So small a cell can't hold a shallow, hydrogen-like state. A state with no unpaired electron is spin-restricted. Each method has its own state of each charge, which is the lowest that it found, except that one with a spread carrier has to be 0.7 eV lower to count, and one with a carrier trapped elsewhere 0.5 eV. Charges that weren't tried can be lower, as the film itself can trap further carriers. A bond is any contact within 0.45 Å of the covalent radii's sum that no third atom bridges at over 80°. Formation energies have the Fermi level at the method's own valence edge, and exchange atoms with hcp Ru and hcp Hf. They leave out what the glass itself gained, where undoing the defect shows a gain. If the Ru held all the change, its formal valence would be the charge plus 4. An atom's spin or share is that in its Voronoi cell.", "charges_tried": ["+2", "+1", "0", "−1", "−2"], "site": "5 of 6", "place_angstrom": [8.87, 1.4, 5.24], "bonds_of_the_Hf_that_was_there_in_r2scan": "O at 2.05, O at 2.06, O at 2.07, O at 2.08, O at 2.15, O at 2.27 Å", "the_host_cells_atoms_by_number_of_bonds_in_r2scan": {"Hf": {"5": 1, "6": 17, "7": 16, "8": 1, "9": 1}, "O": {"2": 2, "3": 48, "4": 22}}, "structure_before_relaxing_made_from_the_r2scan_host": {"lattice_angstrom": [[11.121, 0.202, -0.323], [0.203, 11.042, -0.149], [-0.323, -0.149, 10.817]], "positions_angstrom": {"Hf1": [4.98, 5.27, 3.17], "Hf2": [10.66, 5.91, 9.07], "Hf3": [10.78, 9.32, 4.62], "Hf4": [8.72, 0.39, 9.89], "Hf5": [2.32, 7.56, 9.04], "Hf6": [1.1, 0.61, 3.82], "Hf7": [5.89, 2.84, 9.09], "Hf8": [9.4, 3.11, 7.99], "Hf9": [2.0, 3.44, 8.98], "Hf10": [10.93, 4.09, 4.29], "Hf11": [3.6, 10.79, 1.56], "Hf12": [7.27, 9.58, 3.83], "Hf13": [7.41, 6.51, 8.43], "Hf14": [3.95, 2.83, 0.96], "Hf15": [3.06, 3.45, 5.33], "Hf16": [5.07, 8.08, 0.46], "Hf17": [4.77, 7.04, 6.09], "Hf18": [9.9, 5.91, 1.85], "Hf19": [1.32, 6.04, 6.31], "Hf20": [1.15, 1.34, 0.29], "Hf21": [9.69, 2.65, 1.61], "Hf22": [2.74, 8.35, 3.7], "Hf23": [10.43, 8.99, 8.41], "Hf24": [6.66, 0.23, 1.15], "Hf25": [2.11, 5.66, 0.87], "Hf26": [3.83, 10.67, 5.91], "Hf27": [0.79, 0.04, 7.75], "Hf28": [7.2, 9.42, 6.94], "Hf29": [5.41, 1.33, 4.02], "Hf30": [8.52, 8.48, 0.38], "Hf31": [6.93, 5.32, 0.62], "Hf32": [4.43, 10.72, 9.2], "Hf33": [6.43, 3.91, 5.71], "Hf34": [0.59, 8.79, 1.26], "Hf35": [8.18, 6.65, 5.09], "O36": [8.67, 4.35, 1.07], "O37": [10.14, 7.97, 1.64], "O38": [5.57, 1.1, 10.1], "O39": [9.6, 5.77, 3.84], "O40": [1.12, 7.64, 5.08], "O41": [0.56, 7.69, 10.29], "O42": [5.56, 6.47, 1.66], "O43": [5.19, 10.17, 0.38], "O44": [9.01, 8.42, 4.2], "O45": [1.25, 2.38, 4.8], "O46": [3.94, 3.25, 9.78], "O47": [5.96, 7.8, 7.59], "O48": [0.91, 9.47, 3.23], "O49": [6.46, 4.76, 9.46], "O50": [1.7, 5.43, 9.55], "O51": [2.92, 0.15, 7.9], "O52": [0.31, 6.98, 7.92], "O53": [10.58, -0.02, 9.11], "O54": [3.12, 10.57, 3.61], "O55": [3.07, 6.75, 7.3], "O56": [9.07, 7.45, 9.44], "O57": [3.5, 6.95, 0.02], "O58": [9.49, 2.67, 3.74], "O59": [3.82, 1.52, 5.39], "O60": [0.0, 3.83, 8.78], "O61": [4.81, 3.33, 3.99], "O62": [5.56, 10.47, 4.6], "O63": [1.73, 7.18, 2.15], "O64": [0.06, 5.55, 0.54], "O65": [4.97, 1.23, 2.02], "O66": [7.13, 9.21, 1.81], "O67": [4.55, 5.03, 5.66], "O68": [10.21, 1.58, 6.78], "O69": [8.44, 3.38, 6.28], "O70": [6.57, 8.01, 5.03], "O71": [6.51, 7.24, 10.26], "O72": [10.36, 2.31, -0.39], "O73": [5.53, 10.49, 7.42], "O74": [10.8, 5.14, 6.0], "O75": [7.87, 2.03, 8.84], "O76": [2.0, 3.34, 0.27], "O77": [7.16, 0.42, 3.14], "O78": [8.53, 7.67, 6.91], "O79": [7.39, 10.06, 10.35], "O80": [1.75, 4.89, 4.66], "O81": [3.7, 8.69, 5.56], "O82": [8.36, -1.0, 8.35], "O83": [6.99, 5.67, 6.59], "O84": [2.42, 1.56, 2.18], "O85": [3.38, 4.58, 2.01], "O86": [4.05, 6.82, 4.01], "O87": [1.18, 1.61, 9.02], "O88": [6.84, 5.29, 4.09], "O89": [5.77, 3.83, 1.31], "O90": [3.92, 8.78, 2.04], "O91": [2.39, 3.99, 7.09], "O92": [8.87, 5.04, 8.53], "O93": [8.27, 1.39, 0.86], "O94": [10.12, 9.84, -0.04], "O95": [8.08, 10.58, 5.48], "O96": [11.11, 1.24, 1.8], "O97": [1.44, 9.28, 8.47], "O98": [1.82, 10.35, 0.72], "O99": [5.49, 3.0, 7.24], "O100": [10.67, 9.74, 6.53], "O101": [1.69, 10.79, 5.66], "O102": [6.91, 2.06, 5.01], "O103": [10.45, 11.26, 4.11], "O104": [3.31, 0.96, -0.1], "O105": [8.13, 6.72, 1.45], "O106": [3.96, 8.71, 9.39], "O107": [11.02, 4.19, 2.27], "Ru108": [8.87, 1.4, 5.24]}}, "gap_in_hse06_ev": 5.72, "gap_in_r2scan_ev": 4.56, "levels": [{"charges": "+2/+1", "above_valence_edge_in_hse06_ev": 0.88, "below_conduction_edge_in_hse06_ev": 4.84, "above_valence_edge_in_r2scan_ev": 0.02, "notes_on_hse06": ["Here a carrier lies mainly on the film's atoms beyond the defect's first neighbours at charge +2, in a trap that the film has anyway or that the defect made."]}, {"charges": "+1/0", "above_valence_edge_in_hse06_ev": 1.94, "below_conduction_edge_in_hse06_ev": 3.77, "above_valence_edge_in_r2scan_ev": 1.5}, {"charges": "0/−1", "above_valence_edge_in_hse06_ev": 3.37, "below_conduction_edge_in_hse06_ev": 2.35, "above_valence_edge_in_r2scan_ev": 2.7}, {"charges": "−1/−2", "above_valence_edge_in_hse06_ev": 3.63, "below_conduction_edge_in_hse06_ev": 2.09, "above_valence_edge_in_r2scan_ev": 2.93}], "vertical_levels": [{"from_charge": "+1", "to_charge": "0", "above_valence_edge_in_hse06_ev": 2.91, "below_conduction_edge_in_hse06_ev": 2.81}, {"from_charge": "0", "to_charge": "+1", "above_valence_edge_in_hse06_ev": 1.02, "below_conduction_edge_in_hse06_ev": 4.69}, {"from_charge": "0", "to_charge": "−1", "above_valence_edge_in_hse06_ev": 3.79, "below_conduction_edge_in_hse06_ev": 1.93}, {"from_charge": "−1", "to_charge": "0", "above_valence_edge_in_hse06_ev": 1.51, "below_conduction_edge_in_hse06_ev": 4.21}, {"from_charge": "−1", "to_charge": "−2", "above_valence_edge_in_hse06_ev": 4.58, "below_conduction_edge_in_hse06_ev": 1.14}, {"from_charge": "−2", "to_charge": "−1", "above_valence_edge_in_hse06_ev": 3.09, "below_conduction_edge_in_hse06_ev": 2.63}], "u_by_charge_in_hse06_ev": {"0": 1.43, "−1": 0.25}, "states_in_hse06": [{"charge": "+2", "unpaired_electrons": 4, "carriers": "some trapped elsewhere in the film", "lowest_of_the_charges_tried_at_fermi_levels": "below 0.88 eV", "formation_energy_in_r2scan_ev": 7.03, "correction_included_in_hse06_ev": 0.08, "bonds_of_the_added_Ru": "O at 1.86, O at 1.88, O at 1.88, O at 1.97, O at 1.99, O at 2.09 Å", "atoms_with_most_spin": [{"atom": "Ru108", "spin": 2.06}, {"atom": "O53", "spin": 0.77, "from_the_added_atom_angstrom": 3.9, "bonds": "Hf at 2.10, Hf at 2.11, Hf at 2.74 Å"}, {"atom": "O68", "spin": 0.24, "from_the_added_atom_angstrom": 1.9, "bonds": "Ru at 1.86, Hf at 2.12, Hf at 2.51 Å"}, {"atom": "O103", "spin": 0.19, "from_the_added_atom_angstrom": 1.9, "bonds": "Ru at 1.88, Hf at 2.10, Hf at 2.31 Å"}], "other_minima": [{"uncorrected_energy_over_this_in_hse06_ev": 0.0, "unpaired_electrons": 2}, {"uncorrected_energy_over_this_in_hse06_ev": 0.56, "unpaired_electrons": 2, "carriers": "on or beside the defect"}], "unpaired_electrons_tried_in_either_method": [0, 2, 4], "starts": {"HSE06": 3, "r²SCAN": 20}, "largest_force_ev_per_angstrom": 0.048, "relaxed_positions_of_atoms_that_moved_over_0.15_angstrom": {"Hf4": [8.59, 0.65, 9.68], "Hf8": [9.33, 3.48, 7.46], "Hf9": [1.9, 3.3, 8.99], "Hf10": [10.72, 3.88, 4.43], "Hf13": [7.27, 6.59, 8.45], "Hf20": [1.26, 1.33, 0.44], "Hf23": [10.2, 8.86, 8.3], "Hf27": [0.88, -0.18, 7.72], "Hf29": [5.55, 1.39, 4.08], "Hf33": [6.29, 4.04, 5.65], "Hf35": [8.16, 6.48, 5.19], "O38": [5.74, 1.07, 9.95], "O39": [9.69, 5.77, 3.98], "O41": [0.71, 7.37, 10.45], "O43": [5.34, 10.15, 0.34], "O47": [5.9, 7.99, 7.68], "O50": [1.63, 5.28, 9.48], "O51": [2.92, -0.02, 7.9], "O53": [10.18, 0.55, 8.28], "O57": [3.57, 6.81, -0.11], "O58": [9.22, 2.58, 3.52], "O60": [-0.18, 3.64, 8.93], "O66": [7.28, 9.33, 1.83], "O67": [4.35, 5.03, 5.52], "O68": [9.77, 2.1, 5.92], "O69": [8.32, 4.41, 5.91], "O72": [10.42, 2.0, -0.34], "O74": [10.83, 4.8, 6.24], "O75": [7.94, 2.33, 8.6], "O77": [7.38, 0.49, 3.23], "O79": [7.64, 10.15, 10.42], "O80": [1.57, 4.81, 4.73], "O83": [6.47, 5.85, 6.68], "O87": [1.12, 1.37, 9.09], "O88": [6.73, 5.48, 4.08], "O91": [2.37, 3.78, 7.11], "O92": [8.8, 5.17, 8.41], "O93": [8.18, 1.6, 0.72], "O94": [10.41, 9.82, -0.5], "O95": [8.19, 10.58, 5.38], "O97": [1.16, 9.25, 8.72], "O102": [7.06, 2.14, 5.16], "O106": [3.81, 8.76, 9.43], "O107": [10.91, 4.14, 2.41], "Ru108": [8.72, 1.19, 4.68]}}, {"charge": "+1", "unpaired_electrons": 3, "carriers": "on or beside the defect", "lowest_of_the_charges_tried_at_fermi_levels": "above 0.88 eV and below 1.94 eV", "formation_energy_in_r2scan_ev": 7.06, "correction_included_in_hse06_ev": -0.04, "bonds_of_the_added_Ru": "O at 1.86, O at 1.88, O at 1.90, O at 1.97, O at 1.98, O at 2.12 Å", "atoms_with_most_spin": [{"atom": "Ru108", "spin": 2.05}, {"atom": "O68", "spin": 0.26, "from_the_added_atom_angstrom": 1.9, "bonds": "Ru at 1.86, Hf at 2.12, Hf at 2.76 Å"}, {"atom": "O103", "spin": 0.18, "from_the_added_atom_angstrom": 1.9, "bonds": "Ru at 1.88, Hf at 2.10, Hf at 2.30 Å"}, {"atom": "O95", "spin": 0.15, "from_the_added_atom_angstrom": 2.0, "bonds": "Ru at 1.97, Hf at 2.10, Hf at 2.17 Å"}], "unpaired_electrons_tried_in_either_method": [1, 3], "starts": {"HSE06": 2, "r²SCAN": 17}, "largest_force_ev_per_angstrom": 0.013, "relaxed_positions_of_atoms_that_moved_over_0.15_angstrom": {"Hf3": [10.76, 9.17, 4.51], "Hf4": [8.65, 0.61, 9.65], "Hf8": [9.36, 3.51, 7.45], "Hf10": [10.76, 3.92, 4.39], "Hf13": [7.29, 6.6, 8.44], "Hf23": [10.18, 8.98, 8.27], "Hf27": [0.83, -0.15, 7.78], "Hf28": [7.02, 9.44, 6.83], "Hf29": [5.55, 1.36, 4.09], "Hf33": [6.31, 4.02, 5.65], "Hf35": [8.15, 6.48, 5.18], "O38": [5.73, 1.08, 9.98], "O39": [9.7, 5.77, 3.97], "O41": [0.75, 7.38, 10.48], "O47": [5.86, 7.97, 7.65], "O51": [2.89, -0.05, 7.93], "O53": [10.25, 0.09, 8.58], "O57": [3.6, 6.81, -0.09], "O58": [9.29, 2.56, 3.58], "O60": [-0.16, 3.69, 8.91], "O66": [7.26, 9.31, 1.83], "O67": [4.36, 5.02, 5.51], "O68": [9.74, 1.96, 6.05], "O69": [8.33, 4.39, 5.9], "O72": [10.43, 2.08, -0.34], "O73": [5.49, 10.63, 7.36], "O74": [10.84, 4.79, 6.22], "O75": [7.99, 2.29, 8.58], "O77": [7.38, 0.48, 3.23], "O79": [7.65, 10.16, 10.45], "O80": [1.58, 4.82, 4.72], "O82": [8.13, -1.05, 8.3], "O83": [6.48, 5.83, 6.67], "O87": [1.19, 1.45, 9.05], "O88": [6.74, 5.44, 4.07], "O91": [2.38, 3.83, 7.09], "O92": [8.81, 5.18, 8.41], "O93": [8.2, 1.6, 0.73], "O94": [10.36, 9.73, -0.37], "O95": [8.19, 10.55, 5.38], "O97": [1.23, 9.21, 8.67], "O100": [10.72, 9.63, 6.39], "O102": [7.06, 2.12, 5.16], "O103": [10.4, 11.17, 3.98], "Ru108": [8.73, 1.15, 4.72]}}, {"charge": "0", "unpaired_electrons": 2, "carriers": "on or beside the defect", "lowest_of_the_charges_tried_at_fermi_levels": "above 1.94 eV and below 3.37 eV", "formation_energy_in_r2scan_ev": 8.56, "bonds_of_the_added_Ru": "O at 1.89, O at 1.91, O at 1.98, O at 2.02, O at 2.10, O at 2.11 Å", "atoms_with_most_spin": [{"atom": "Ru108", "spin": 1.52}, {"atom": "O103", "spin": 0.17, "from_the_added_atom_angstrom": 1.9, "bonds": "Ru at 1.89, Hf at 2.07, Hf at 2.27 Å"}], "other_minima": [{"uncorrected_energy_over_this_in_hse06_ev": 0.85, "unpaired_electrons": 4}], "unpaired_electrons_tried_in_either_method": [0, 2, 4], "starts": {"HSE06": 2, "r²SCAN": 18}, "largest_force_ev_per_angstrom": 0.028, "relaxed_positions_of_atoms_that_moved_over_0.15_angstrom": {"Hf3": [10.69, 9.21, 4.5], "Hf4": [8.65, 0.62, 9.66], "Hf8": [9.37, 3.48, 7.42], "Hf10": [10.71, 3.86, 4.45], "Hf13": [7.28, 6.59, 8.43], "Hf23": [10.18, 8.99, 8.28], "Hf27": [0.82, -0.14, 7.77], "Hf28": [7.05, 9.43, 6.84], "Hf33": [6.3, 4.02, 5.65], "Hf35": [8.14, 6.47, 5.18], "O38": [5.74, 1.06, 9.95], "O39": [9.69, 5.75, 3.98], "O41": [0.76, 7.37, 10.49], "O44": [8.96, 8.25, 4.17], "O47": [5.84, 7.95, 7.66], "O50": [1.64, 5.31, 9.47], "O51": [2.89, -0.04, 7.93], "O53": [10.24, 0.11, 8.56], "O57": [3.6, 6.8, -0.1], "O58": [9.26, 2.63, 3.54], "O60": [-0.17, 3.68, 8.91], "O66": [7.26, 9.3, 1.82], "O67": [4.37, 5.02, 5.5], "O68": [9.9, 2.19, 5.93], "O69": [8.31, 4.41, 5.9], "O72": [10.43, 2.07, -0.34], "O73": [5.48, 10.61, 7.34], "O74": [10.83, 4.86, 6.24], "O75": [7.99, 2.28, 8.56], "O77": [7.34, 0.45, 3.23], "O79": [7.66, 10.17, 10.47], "O80": [1.6, 4.84, 4.76], "O82": [8.13, -1.06, 8.33], "O83": [6.46, 5.82, 6.68], "O87": [1.18, 1.44, 9.07], "O88": [6.73, 5.44, 4.06], "O91": [2.41, 3.71, 7.1], "O92": [8.8, 5.19, 8.4], "O93": [8.19, 1.61, 0.74], "O94": [10.37, 9.73, -0.37], "O95": [8.14, 10.46, 5.39], "O97": [1.22, 9.22, 8.68], "O100": [10.71, 9.63, 6.39], "O102": [7.05, 2.13, 5.15], "O103": [10.4, 11.19, 3.97], "O107": [10.94, 4.14, 2.41], "Ru108": [8.7, 1.18, 4.65]}}, {"charge": "−1", "unpaired_electrons": 3, "carriers": "on or beside the defect", "lowest_of_the_charges_tried_at_fermi_levels": "above 3.37 eV and below 3.63 eV", "formation_energy_in_r2scan_ev": 11.26, "correction_included_in_hse06_ev": 0.19, "bonds_of_the_added_Ru": "O at 1.90, O at 1.99, O at 2.01, O at 2.08, O at 2.41 Å", "atoms_with_most_spin": [{"atom": "Ru108", "spin": 2.39}, {"atom": "O103", "spin": 0.17, "from_the_added_atom_angstrom": 1.9, "bonds": "Ru at 1.90, Hf at 2.05, Hf at 2.21 Å"}, {"atom": "O102", "spin": 0.1, "from_the_added_atom_angstrom": 2.0, "bonds": "Ru at 1.99, Hf at 2.00, Hf at 2.08 Å"}], "other_minima": [{"uncorrected_energy_over_this_in_hse06_ev": 0.9, "unpaired_electrons": 5}], "unpaired_electrons_tried_in_either_method": [1, 3, 5], "starts": {"HSE06": 2, "r²SCAN": 24}, "largest_force_ev_per_angstrom": 0.04, "relaxed_positions_of_atoms_that_moved_over_0.15_angstrom": {"Hf4": [8.69, 0.56, 9.76], "Hf8": [9.48, 3.4, 7.47], "Hf10": [10.87, 3.96, 4.36], "Hf12": [7.22, 9.42, 3.82], "Hf35": [8.17, 6.45, 5.19], "O38": [5.66, 1.08, 9.99], "O39": [9.72, 5.75, 3.95], "O44": [8.97, 8.27, 4.22], "O53": [10.51, 0.04, 8.99], "O60": [-0.09, 3.79, 8.94], "O67": [4.44, 5.01, 5.51], "O68": [10.42, 1.82, 6.68], "O69": [8.4, 4.25, 5.94], "O72": [10.4, 2.21, -0.28], "O74": [10.89, 4.83, 6.19], "O75": [8.0, 2.22, 8.62], "O83": [6.55, 5.76, 6.66], "O95": [8.05, 10.41, 5.42], "O102": [7.05, 2.05, 5.14], "Ru108": [8.75, 1.09, 4.81]}}, {"charge": "−2", "unpaired_electrons": 0, "carriers": "on or beside the defect", "lowest_of_the_charges_tried_at_fermi_levels": "above 3.63 eV", "formation_energy_in_r2scan_ev": 14.19, "correction_included_in_hse06_ev": 0.6, "bonds_of_the_added_Ru": "O at 2.03, O at 2.07, O at 2.10, O at 2.13, O at 2.19, O at 2.43 Å", "other_minima": [{"uncorrected_energy_over_this_in_hse06_ev": 0.13, "unpaired_electrons": 2}, {"uncorrected_energy_over_this_in_hse06_ev": 0.38, "unpaired_electrons": 2}, {"uncorrected_energy_over_this_in_hse06_ev": 0.65, "unpaired_electrons": 4}], "unpaired_electrons_tried_in_either_method": [0, 2, 4], "starts": {"HSE06": 4, "r²SCAN": 15}, "largest_force_ev_per_angstrom": 0.032, "relaxed_positions_of_atoms_that_moved_over_0.15_angstrom": {"Hf4": [8.69, 0.58, 9.75], "Hf8": [9.44, 3.36, 7.38], "Hf10": [10.86, 3.94, 4.31], "Hf29": [5.57, 1.35, 4.1], "Hf35": [8.16, 6.45, 5.18], "O38": [5.67, 1.08, 9.98], "O44": [8.98, 8.27, 4.26], "O47": [5.86, 7.88, 7.7], "O53": [10.49, 0.04, 8.97], "O60": [-0.12, 3.75, 8.86], "O66": [7.27, 9.3, 1.85], "O67": [4.41, 5.03, 5.51], "O68": [10.28, 1.74, 6.54], "O69": [8.37, 4.32, 5.91], "O72": [10.41, 2.19, -0.3], "O74": [10.88, 4.81, 6.15], "O75": [7.99, 2.22, 8.61], "O77": [7.32, 0.47, 3.24], "O78": [8.42, 7.56, 6.94], "O83": [6.52, 5.78, 6.67], "O94": [10.23, 9.81, -0.14], "O95": [7.98, 10.42, 5.54], "O102": [6.98, 2.15, 5.19], "O103": [10.54, 11.06, 4.01], "Ru108": [8.73, 1.07, 4.81]}}]}